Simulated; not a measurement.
{"formula": "NaLi3Zn4F12", "space_group": "Im-3", "property": "band gap", "method": {"name": "HSE06, without phonons or spin–orbit coupling, but for the values that name the coupling", "program": "dft"}, "structure": {"cell": {"a": 7.551}, "sites": [["Na", "2a", 0, 0, 0], ["Li", "6b", 0, 0.5, 0.5], ["Zn", "8c", 0.25, 0.25, 0.25], ["F", "24g", 0, 0.1756, 0.3095]], "relaxed_in": "r²SCAN", "starting_structure": "a calculated one from the Alexandria database"}, "values": {"band_gap_eV": 6.59, "gap_type": "indirect", "valence_top_at": "H", "conduction_bottom_at": "Γ", "least_direct_gap_eV": 6.66, "least_direct_gap_at": "Γ", "band_gap_with_spin_orbit_eV": 6.59}, "ground_state": {"method": "r²SCAN", "program": "dft", "energy_above_hull_meV_per_atom": 34, "band_gap_eV": 4.81, "magnetic_order": "none"}, "notes_on_the_results": {"notes": ["Spin–orbit coupling doesn't change the gap in r²SCAN on this structure, and so is taken not to change HSE06's."], "on_the_method": {"known_error": "In our tests on 19 halides to which it gave over 6 eV, HSE06 was 2 eV narrower than the measured gap on average."}}, "run_times": {"this_property": ["HSE06 single point with band energies (20 atoms, 3×3×3 k-mesh, bands at 2 k-points): 11 s on 16 vCPUs (Intel Xeon).", "r²SCAN+SOC single point with band energies (20 atoms, 4×4×4 k-mesh, with a search for the band edges over many further k-points): 14 s on 16 vCPUs (Intel Xeon).", "Together these used 6.7 vCPU-minutes.", "Of these, the runs added for a study of the band edges with spin–orbit coupling (methods run: r²SCAN+SOC) used 3.7 vCPU-minutes.", "A calculation may also rest on runs that weren't added for it."]}}